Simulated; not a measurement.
{"formula": "TiCu5In2", "space_group": "P4/mmm", "property": "Bader charges", "method": {"name": "r²SCAN, with Bader's analysis of the density", "program": "our DFT code", "known_error": "In our tests on over 100 crystals, our DFT code's and VASP's mean charges of an element differed by 0.01 e in the median, and by about 0.3 e at most, in perchlorates, where our DFT code's match a calculation with all the electrons."}, "notes": ["Sites are numbered by element in the order of the structure's list, and are given only where an element's atoms differ by 0.05 e or more.", "A Bader charge is not an oxidation state: in a salt it's usually smaller, and in an alloy it also counts how the atoms share the space.", "Our own script averages the atoms' charges, and gives any maximum of the density on a bond between two like atoms of a non-metal or metalloid to those atoms.", "Electrons between the atoms, as in an electride, count as an atom's unless the density has a maximum there."], "caution": "The crystal's structure or ground state is in some doubt; see the notes after the results.", "structure": {"cell": {"a": 4.339, "c": 6.161}, "sites": [["Ti", "1a", 0, 0, 0], ["Cu", "1d", 0.5, 0.5, 0.5], ["Cu", "4i", 0, 0.5, 0.2561], ["In", "1b", 0, 0, 0.5], ["In", "1c", 0.5, 0.5, 0]], "relaxed_in": "r²SCAN", "starting_structure": "a calculated one from the Open Quantum Materials Database"}, "values": {"mean_charges_e": {"Ti": 1.29, "Cu": -0.3, "In": 0.11}, "charges_of_unlike_sites_e": {"Cu1": 0.01, "Cu2": -0.38}, "mean_basin_volumes_Å3": {"Ti": 10.9, "Cu": 14.0, "In": 17.5}}, "ground_state": {"method": "r²SCAN", "program": "our DFT code", "energy_above_hull_meV_per_atom": 57, "magnetic_order": "antiferromagnetic"}, "notes_on_the_results": {"notes": ["The remaining notes are on the crystal's structure and ground state.", "DFT often gives a metal weak moments that the real one lacks, so this one's may not be real."]}, "run_times": {"this_property": ["Our DFT code, r²SCAN single point with Bader charges (16 atoms, 384 k-points, spin-polarised): 2.3 min on 16 vCPUs (Intel Xeon)."]}}